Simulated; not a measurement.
{"formula": "SrLaNi2Sb2", "space_group": "P-3m1", "property": "Bader charges", "method": {"name": "r²SCAN, with Bader's analysis of the density", "program": "our DFT code", "known_error": "In our tests on over 100 crystals, our DFT code's and VASP's mean charges of an element differed by 0.01 e in the median, and by about 0.3 e at most, in perchlorates, where our DFT code's match a calculation with all the electrons."}, "notes": ["A Bader charge is not an oxidation state: in a salt it's usually smaller, and in an alloy it also counts how the atoms share the space.", "Our own script averages the atoms' charges, and gives any maximum of the density on a bond between two like atoms of a non-metal or metalloid to those atoms.", "Electrons between the atoms, as in an electride, count as an atom's unless the density has a maximum there.", "The values leave out spin–orbit coupling."], "values": {"mean_charges_e": {"Sr": 1.41, "La": 1.57, "Ni": -0.51, "Sb": -0.97}, "mean_basin_volumes_Å3": {"Sr": 20.0, "La": 22.6, "Ni": 19.5, "Sb": 33.1}}, "structure": {"cell": {"a": 4.359, "c": 8.977}, "sites": [["Sr", "1a", 0, 0, 0], ["La", "1b", 0, 0, 0.5], ["Ni", "2d", "1/3", "2/3", 0.2713], ["Sb", "2d", "1/3", "2/3", 0.7462]], "relaxed_in": "r²SCAN", "starting_structure": "a calculated one from the Alexandria database"}, "ground_state": {"method": "r²SCAN", "program": "our DFT code", "energy_above_hull_meV_per_atom": 46, "magnetic_order": "none"}, "run_times": {"this_property": ["Our DFT code, r²SCAN single point with Bader charges (6 atoms, 882 k-points): 27 s on 4 vCPUs (AMD EPYC)."]}}